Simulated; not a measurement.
{"formula": "K4Ac3PuS8", "space_group": "R-3m", "property": "relaxed structure and formation energy", "method": {"name": "r²SCAN+rVV10", "program": "dft", "known_error": "On compounds of Pa to Cm in our tests, with or without rVV10, it missed over 50 measured formation enthalpies by 0.07 to 0.08 eV per atom and 147 volumes by 2.2% on average."}, "notes": ["A learned potential took the relaxation's first steps, and DFT finished it. No distortion of lower symmetry was looked for, except any that an order of spins or orbitals brings, so the crystal may be unstable against one.", "The values with spin–orbit coupling rest on a further run, with no atom moved and the spins started along c. All the others leave it out. With Pa to Cm we haven't tested the coupling's effect on the formation energy against measurement, and it can differ much between functionals and between programs.", "The hull is built from a list of measured and predicted phases of these elements, in the same method. Most of those were relaxed by a learned potential and then loosely by DFT, which in a few left the potential's cell as it was.", "In our tests the cohesive energies of Th to Cm missed by up to 1 eV per atom.", "The density takes Pu's mass number as 244.", "A label such as K1 counts that element's sites, in the structure's order.", "The formation energy is relative to bcc K, fcc Ac, distorted δ-Pu (not its usual form, antiferromagnetic in r²SCAN+rVV10, unlike the real metal) and orthorhombic S₈.", "Our list of phases has no other structure of this formula, so none was compared.", "A partly filled 5f shell has several states in r²SCAN, and a calculation can end in one that is up to 0.1 eV per atom above the lowest, with another gap and another ranking of the magnetic orders.", "The moments on plutonium are the spins alone, without the orbital moment, which opposes the spin and is usually as large or larger. The real moments on plutonium, and their order, may be quite different, or they may vanish. With five 5f electrons plutonium's real moment is about 1 μB at most, and with six it is zero, so a larger spin here doesn't mean a larger real moment.", "Actinium and plutonium have no stable isotopes, so this crystal is radioactive.", "Whether the band gap is direct is left open, since the calculated cell is nearly 4 copies of a smaller one, whose bands it folds together. r²SCAN puts the filled 5f levels of plutonium too high and the empty ones too low, so the real gap may be much wider than r²SCAN's.", "With spin–orbit coupling a gap in r²SCAN+rVV10 is usually too narrow, so it needn't be nearer the real one than the gap without.", "r²SCAN+rVV10 can choose the wrong magnetic order, or give one to a crystal that really has none."], "caution": "Some of these results are doubtful; see the notes after them.", "values": {"formation_energy_eV_per_atom": -2.127, "energy_above_hull_meV_per_atom": 11, "cohesive_energy_eV_per_atom": 4.85, "band_gap_eV": 0.98, "density_g_per_cm3": 4.67, "volume_Å3_per_atom": 29.74, "magnetic_order": "ferromagnetic", "kind_of_order_is_decided_in_this_method": false, "net_moment_μB_per_formula_unit": 5.0, "formation_energy_with_spin_orbit_eV_per_atom": -2.12, "band_gap_with_spin_orbit_eV": 0.85, "dimensions_of_bonding": 3, "is_polar": false, "nearest_neighbours_Å": {"Pu–S": 2.87, "Ac–S": 2.98, "K–S": 3.23}, "neighbours": {"K1": "6 S at 3.34 Å [KS₆ octahedron, angles 85 to 95°]", "K2": "6 S at 3.23 Å [KS₆ octahedron, angles 81 to 99°]", "Ac": "6 S (2 at 2.98 and 4 at 2.99 Å) [AcS₆ octahedron, angles 82 to 98°]", "Pu": "6 S at 2.87 Å [PuS₆ octahedron, angles 86 to 94°]", "S1": "3 Ac at 2.98 Å and 3 K at 3.23 Å", "S2": "1 Pu at 2.87 Å, 2 Ac at 2.99 Å and 3 K (2 at 3.23 and 1 at 3.34 Å)"}, "lowest_mixture_of_other_formulas": [{"formula": "KAcS2", "space_group": "R-3m", "share_of_atoms": 0.75, "formation_energy_eV_per_atom": -2.193, "structure_is_by_analogy": true}, {"formula": "KPuS2", "space_group": "R-3m", "share_of_atoms": 0.25, "formation_energy_eV_per_atom": -1.972, "structure_is_by_analogy": true}], "energy_above_that_mixture_meV_per_atom": 11}, "structure": {"cell": {"a": 8.691, "c": 21.826}, "sites": [["K", "3a", 0, 0, 0], ["K", "9e", 0.5, 0, 0], ["Ac", "9d", 0.5, 0, 0.5], ["Pu", "3b", 0, 0, 0.5], ["S", "6c", 0, 0, 0.2404], ["S", "18h", 0.1603, 0.8397, 0.5711]], "relaxed_in": "r²SCAN+rVV10", "before_relaxation": {"source": "a calculated one from the Alexandria database", "space_group": "R-3m", "cell": {"a": 8.734, "c": 22.179}, "sites": [["K", "3a", 0, 0, 0], ["K", "9e", 0.5, 0, 0], ["Ac", "9d", 0.5, 0, 0.5], ["Pu", "3b", 0, 0, 0.5], ["S", "6c", 0, 0, 0.239], ["S", "18h", 0.1599, 0.8401, 0.5694]]}}, "notes_on_the_results": {"notes": ["Through its 6 S, Ac shares edges with 4 Ac and 2 Pu. Through its 6 S, Pu shares edges with 6 Ac. That count leaves out K.", "The magnetic order is undecided, since the lowest states are too close to rank with confidence."]}, "run_times": {"relaxation_and_ground_state": ["The learned potential PET-OMat, first guess at the structure, which DFT may not use (16 atoms): 6 s on 4 vCPUs (AMD EPYC).", "r²SCAN+rVV10 single point (16 atoms, 3×3×3 k-mesh, spin-polarised): 2.4 min on 4 vCPUs (Intel Xeon).", "r²SCAN+rVV10 single point, 17 runs (spin-polarised): from 12 s (16 atoms, 50 k-points, light settings) to 5.8 min (32 atoms, 64 k-points) on 16 vCPUs, summing to 23 min.", "r²SCAN+rVV10 single point (32 atoms, 60 k-points, spin-polarised): 15 min on 32 vCPUs (Intel Xeon).", "r²SCAN+rVV10 relaxation, 3 runs (spin-polarised): from 3.3 min (16 atoms, 108 k-points, 6 steps) to 5.0 min (16 atoms, 48 k-points, 9 steps) on 16 vCPUs (Intel Xeon), summing to 13 min.", "r²SCAN+rVV10 single point, with its SCF unconverged (32 atoms, 60 k-points, spin-polarised): 8.8 min on 16 vCPUs (AMD EPYC).", "r²SCAN+rVV10 single point with band energies, 3 runs (16 atoms, spin-polarised): from 32 s (3×3×3 k-mesh, bands at 16 k-points) to 1.9 min (100 k-points, bands at 69 k-points) on 16 vCPUs, summing to 4.1 min.", "r²SCAN+rVV10+SOC single point with band energies, 2 runs (16 atoms, 3×3×3 k-mesh): 6.2 min (bands at 16 k-points) and 27 min (with a search for the band edges over many further k-points) on 16 vCPUs (Intel Xeon).", "Together these used 30 vCPU-hours."]}}